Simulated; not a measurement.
{"formula": "KCuF3", "space_group": "I4/mcm", "property": "the phonon spectrum, its stability, and the vibrational entropy and zero-point energy", "method": {"name": "harmonic phonons, starting from the crystal as relaxed in r²SCAN", "program": "dft", "settings": {"functional": "r2SCAN"}, "run_in": "r²SCAN", "as_run": ["Harmonic phonons with r²SCAN, by frozen waves at 4 distinct wavevectors, interpolated by phonopy from a superlattice that is at least 11 Å across. The LO–TO splitting is from Born charges and ε∞ found by perturbation theory with PBEsol+U, on the crystal as relaxed in that, with a U of 7 eV on Cu."], "by_quantity": ["standard entropy: r²SCAN, harmonic, at 298 K", "heat capacity: r²SCAN, harmonic, at constant volume, at 298 K", "highest phonon at Γ without LO–TO splitting: r²SCAN, harmonic"], "in_general": "Force constants come from frozen waves, after relaxing the crystal again if the functional is another, and the LO–TO splitting from Born charges. Anharmonicity is left out, so a structure that heat keeps stable can have imaginary modes. Soft modes depend strongly on the cell, and therefore on the functional. Nine in ten simple crystals' entropies lie within 6% of measured ones (76 tests; CRC Handbook; Robie and Hemingway, 1995). The DFT code gives the forces and Born charges. Our own scripts find the force constants and frequencies at the calculated wavevectors. phonopy interpolates between them, and the scripts sum over its modes."}, "notes": ["Dispersion: every mode's frequency in cm⁻¹ along three lines from Γ, in the reciprocal axes of the conventional cell, up to the wave that doubles the primitive cell. A point with * is interpolated. At ζ = 0 the modes have the field of a long wave along that line."], "values": {"has_no_imaginary_phonon_by_r²SCAN": true, "lowest_optical_phonon_at_Γ_(negative_if_imaginary)_by_r²SCAN_in_cm⁻¹": 56, "highest_phonon_at_Γ_without_the_LO_shift_by_r²SCAN_in_cm⁻¹": 496, "lowest_phonon_among_the_waves_that_double_the_cell_(negative_if_imaginary)_by_r²SCAN_in_cm⁻¹": 61, "most_imaginary_phonon_(negative_or_0_if_there_is_none)_by_r²SCAN_in_cm⁻¹": 0, "top_of_the_phonon_spectrum_by_r²SCAN_in_cm⁻¹": 558, "mean_phonon_frequency_by_r²SCAN_in_cm⁻¹": 221, "ratio_of_the_lowest_phonon_gap's_upper_edge_to_its_lower_(1_if_there_is_no_gap)_by_r²SCAN": 1, "zero-point_energy_by_r²SCAN_in_meV_per_atom": 41.2, "vibrational_entropy_at_298_K_by_r²SCAN_in_J/(K·mol_of_atoms)": 28.8, "harmonic_heat_capacity_at_298_K_by_r²SCAN_in_J/(K·mol_of_atoms)": 22.2}, "structure": {"cell": {"a": 5.828, "c": 7.812}, "sites": [["K", "4a", 0, 0, 0.25], ["Cu", "4d", 0, 0.5, 0], ["F", "4b", 0, 0.5, 0.25], ["F", "8h", 0.2287, 0.7287, 0]], "relaxed_in": "r²SCAN", "starting_structure": "a measured one from the Crystallography Open Database"}, "notes_on_the_results": {"notes": ["Harmonic phonons with r²SCAN, by frozen waves at 4 distinct wavevectors, interpolated by phonopy from a superlattice that is at least 11 Å across. The LO–TO splitting is from Born charges and ε∞ found by perturbation theory with PBEsol+U, on the crystal as relaxed in that, with a U of 7 eV on Cu.", "Stability: no mode is imaginary at the wavevectors that were calculated, and the interpolation finds none between them, though it can miss a weak instability to a uniform strain.", "At Γ the optical modes are at 56 (×2), 80, 126 (×2), 127 (×2), 129, 137, 164 (×2), 185, 199 (×2), 215, 239 (×2), 239, 249 (×2), 277, 292, 357, 487, 492 (×2) and 496 cm⁻¹. That is without the field of a longitudinal wave, with which the highest is 558 cm⁻¹. No mode elsewhere is higher.", "On the zone's boundary, where a wave doubles the cell, the lowest mode at each point is 61 cm⁻¹ at q = (1/2, 1/2, 0), 84 cm⁻¹ at q = (0, 0, 1) and 84 cm⁻¹ at q = (1/2, 0, 1/2). The softest has 100% of its kinetic energy on F. F moves furthest. Here q is in the reciprocal axes of the conventional cell.", "The spectrum has no gap wider than 6 cm⁻¹.", "The mean frequency is 221 cm⁻¹. By element it is 124 for K, 222 for Cu and 253 for F. At 298 K the root-mean-square displacement along one axis, averaged over all directions, is 0.124 Å for K, 0.084 Å for Cu and 0.128 Å for F.", "The zero-point energy is 41.2 meV per atom, and the vibrational free energy, with it, is −3 meV per atom at 298 K, −121 at 600 K and −337 at 1000 K. At 298 K the entropy is 28.8 and the heat capacity at constant volume 22.2 J/(K·mol of atoms), which is 89% of 3R. These leave out anharmonicity, thermal expansion and the spins' part.", "Along (ζ, 0, 0), ζ = 0: 0 (×3), 56 (×2), 80, 126, 127 (×2), 129, 137, 145, 164, 165, 185, 199, 215, 223, 239, 239, 249 (×2), 277, 279, 292, 357, 487, 492, 496, 550; ζ = 1/2*: 72, 78, 94, 99, 114, 115, 117, 118, 120, 121, 134, 143, 148, 169, 176, 190, 210, 219, 227, 229, 240, 241, 269, 310, 331, 410, 439, 485, 510, 513; ζ = 1: 84, 100 (×2), 106 (×2), 109, 110, 112 (×2), 135 (×2), 157, 163 (×2), 202, 210 (×2), 215 (×2), 222, 238, 243 (×2), 333, 350, 441, 443, 483, 492 (×2).", "Along (ζ, ζ, 0), ζ = 0: as above; ζ = 1/4*: 51, 58, 59, 96, 96, 109, 117, 119, 122, 126, 131, 150, 155, 167, 185, 187, 202, 223, 231, 236, 239, 256, 273, 297, 299, 391, 482, 486, 493, 523; ζ = 1/2: 61, 87, 88, 103, 105, 106, 116, 123, 126, 137, 152, 155, 162, 163, 164, 192, 196, 215, 222, 232, 238, 263, 274, 305, 306, 413, 470, 485, 493, 497.", "Along (0, 0, ζ), ζ = 0: 0 (×3), 56 (×2), 80, 126 (×2), 127 (×2), 137, 147, 164 (×2), 185, 199 (×2), 215, 239 (×2), 249 (×2), 277, 285, 292, 357, 492 (×2), 496, 558; ζ = 1/2*: 53 (×2), 81, 106 (×2), 110, 119 (×2), 122 (×2), 123, 160, 161 (×2), 177, 202 (×2), 226, 233 (×2), 239, 244 (×2), 299, 360, 371, 494 (×2), 495, 504; ζ = 1: 84, 100 (×2), 106 (×2), 109, 110, 112 (×2), 135 (×2), 157, 163 (×2), 202, 210 (×2), 215 (×2), 222, 238, 243 (×2), 333, 350, 441, 443, 483, 492 (×2)."]}, "run_times": {"this_calculation": ["r²SCAN single point (20 atoms, 108 k-points, spin-polarised): 26 s on 4 vCPUs (AMD EPYC).", "r²SCAN single point, 25 runs (spin-polarised): from 14 s (20 atoms, 108 k-points) to 67 s (40 atoms, 54 k-points) on 16 vCPUs, summing to 15 min.", "PBEsol+U single point, 5 runs (20 atoms, spin-polarised): from 7 s (36 k-points, light settings) to 19 s (150 k-points) on 4 vCPUs (AMD EPYC), summing to 53 s.", "PBEsol+U search for the lowest filling of the orbitals, 2 runs (20 atoms, 8 k-points, spin-polarised, light settings): 4 to 9 s each on 4 vCPUs (AMD EPYC).", "PBEsol+U relaxation (20 atoms, 36 k-points, spin-polarised, 6 steps): 24 s on 4 vCPUs (Intel Xeon).", "PBEsol+U single point with band energies, 2 runs (20 atoms, 150 k-points, spin-polarised): 17 s (bands at 45 k-points) and 26 s (bands at 17 k-points) on 16 vCPUs (Intel Xeon).", "PBEsol+U DFPT permittivity and Born charges with their ground state (20 atoms, 64 k-points, 64-point k-mesh for the field's response in a reduced basis, spin-polarised): 84 s on 16 vCPUs (AMD EPYC).", "phonopy, phonon spectrum and thermal properties from given force constants (10 atoms): 4 s on 4 vCPUs (AMD EPYC).", "phonopy, phonon dispersion from given force constants (10 atoms): 2 s on 4 vCPUs (AMD EPYC).", "Together these used 4.7 vCPU-hours."]}}